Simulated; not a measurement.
{"formula": "Ba2Pd2Zn", "space_group": "C2/c", "property": "optical response and colour of a metal", "method": {"name": "r²SCAN", "program": "dft", "known_error": "In our tests on 21 metals, its reflectance near 633 nm missed the measured one by 4 percentage points in the median, but by 19 to 28 in copper, TiN and AuAl₂, and in an earlier test by 38 in VN."}, "notes": ["The spectrum is that of independent particles, without local fields or spin–orbit coupling. The free electrons' damping isn't calculated, but taken as 0.1 eV. The transitions between bands are smeared by 0.1 eV, and their lifetimes, which would smooth peaks and dips, are left out.", "A reflectance is a flat surface's at normal incidence, and the colour is that of its mirror reflection in daylight. They and ε are means over polarisations. The film is free-standing and has that mean ε, and the sunlight is AM1.5G. The sphere is far smaller than the wavelength, and a value for a range is a mean over photon energy.", "The lowest plasmon is taken as the first energy at which ε₁ rises through zero with an ε₂ under 2, or under 5 if that zero is sharp. The strongest peak of energy loss can lie far higher. Over 8 eV ε₁ often grazes zero, so the plasmon can be many eV wide, and another zero could have counted. Its energy hasn't been tested against measurement."], "values": {"unscreened_plasma_energy_of_free_electrons_eV": 2.79, "least_unscreened_plasma_energy_over_polarisations_eV": 2.18, "polarisation_of_plasmon_and_onset": "in the direction in which the crystal conducts best", "lowest_plasmon_eV": 21.17, "interband_onset_eV": null, "reflectance_percent": {"450 nm": 43, "550 nm": 45, "633 nm": 52, "650 nm": 53}, "permittivity_at_633_nm": {"ε1": -3.2, "ε2": 13}, "interband_ε2": {"0.5 eV": 53, "0.75 eV": 36, "1 eV": 26, "1.25 eV": 19, "1.5 eV": 18, "2 eV": 12, "3 eV": 9.2, "5 eV": 4.5}, "plasmonic_quality_−ε1/ε2_at_633_nm": 0.25, "colour_CIELAB": {"L*": 74, "a*": 5, "b*": 4, "C*": 6}, "sunlight_absorbed_by_an_opaque_piece_percent": 47, "daylight_through_a_10_nm_film_percent": 40, "width_of_hyperbolic_range_eV": 0.0, "absorption_of_a_small_sphere_in_water_um2_per_um3": {"400 to 700 nm": 23, "700 to 1350 nm": 7.3}, "mean_interband_ε2_from_800_to_2500_nm": 28}, "structure": {"cell": {"a": 10.393, "b": 6.242, "c": 8.379, "beta": 103.47}, "sites": [["Ba", "8f", 0.1509, 0.1348, 0.1497], ["Pd", "8f", 0.1233, 0.3736, 0.5054], ["Zn", "4e", 0, 0.6139, 0.25]], "relaxed_in": "r²SCAN", "starting_structure": "a calculated one from the Alexandria database"}, "ground_state": {"method": "r²SCAN", "program": "dft", "energy_above_hull_meV_per_atom": 31, "magnetic_order": "none"}, "notes_on_the_results": {"notes": ["The free electrons' plasma energy is 2.79 eV (3.2 at 13° from a, 2.9 along b and 2.2 at 27° from c). The plasmon is given for light polarised in the direction in which the crystal conducts best. That polarisation's ε₁ first rises through zero at 7.11 eV, but with an ε₂ of 2.0 that is too damped to count as a plasmon. With such a loss a zero counts only if its width is under a fifth of its energy, and this one's width is 3.43 eV. The lowest zero that is sharp, or has little loss, is the plasmon at 21.17 eV.", "For light polarised in the direction in which the crystal conducts best, the ε₂ of the transitions between bands is already over 1 at 0.3 eV, the lowest energy that is looked at, so no onset is given. A clear window, in which it stays under 1 just above the plasmon, is looked for only where the plasmon lies under 5 eV.", "At 633 nm, by axis, ε is −7.6 + 12i at 30° from c, −1.9 + 14i at 43° from a and −0.01 + 12i along b. Depending on the polarisation, the reflectance runs from 45 to 61%, a contrast of 17 points by the unrounded values.", "The absorption of a small sphere of it in water has no strong, clear peak between 0.5 and 5 eV, but rises to 100 μm² per μm³ by 5 eV. The sphere's plasmon needs ε₁ near −3.5 and a small ε₂.", "From 1.97 eV to 3.80 eV, ε₁ is negative for one polarisation and positive for another, and that is the widest of several such stretches. But to count as hyperbolic it has to be larger in size than ε₂ in both, and no such range is 0.05 eV wide. Within that stretch it comes nearest at 2.48 eV, where ε is −2.5 + 9.1i at 21° from a and 2.8 + 10i at 35° from c."]}, "run_times": {"this_property": ["r²SCAN single point with independent-particle optics (10 atoms, 245 k-points, 182 bands, k·p interpolation between the k-points): 45 s on 16 vCPUs (AMD EPYC)."]}}